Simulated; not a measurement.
{"title": "On InF₃(01-12), AlCl(CH₃)₂ hands one Cl to one In atom that has 1 already, and leaves with one of the surface's halogen atoms", "sort": "barrier of a ligand exchange", "process": "A model of a step in thermal atomic layer etching. Materials and reagents are varied systematically, so this pair needn't be a known or workable etch.", "equation": "F* + AlCl(CH₃)₂ → Cl* + AlF(CH₃)₂", "notation": "A star marks what is bound to the surface. Each gas is the one written molecule, though some would condense or form dimers, as those of Al and Ga do strongly.", "surface": "InF₃(01-12). The reacting atom is one of the top In atoms, chosen for its low coordination. Before any exchange it has 6 F as neighbours, of which no F is terminal. Only paths that hand the ligand to that atom were searched. It already carries 1 Cl in place of as many of the surface's F, in the lowest form that a search with the potential and DFT's relaxations found.", "series": [{"series": "On fluorides and fluorinated surfaces, AlCl(CH₃)₂ hands one Cl to a metal atom that has 1 already, and leaves with one of the surface's halogen atoms", "what_changes": "the surface", "here": "InF₃(01-12)"}, {"series": "On InF₃(01-12), a reagent hands one Cl to one In atom that has 1 already, and leaves with one of the surface's halogen atoms", "what_changes": "the reagent", "here": "AlCl(CH₃)₂"}, {"series": "On InF₃(01-12), AlCl(CH₃)₂ hands one Cl after another to one In atom", "what_changes": "the number that the atom has already", "here": 1}], "method": {"slab": "The slab was cut from the crystal, at r²SCAN+rVV10's lattice, as a stoichiometric and nonpolar one whose ending the learned potential PET-MAD chose. Both its sides were relaxed in r²SCAN+rVV10 before its lowest atoms were held. As it relaxed, the face rebuilt itself, so that its top octahedra share edges in pairs, and none has a terminal F. For this record DFT relaxed all but the 24 held atoms of the slab's 96 (In₂₄ClF₇₁), in a periodic cell of 11.46 by 11.74 Å at 61° (1.17 nm²) that is 27.5 Å high.", "dft": "Plane-wave PAW DFT, with a cutoff of 570 eV (around which the plane waves fade out), the Γ point alone, Gaussian smearing of 0.02 eV and a dipole correction. Each gas is one molecule in a box, at the same cutoff. Structures were converged on r²SCAN+rVV10's own forces, to 0.03 eV/Å unless a doubt says otherwise, by our optimiser, in which a learned potential only chooses the next point. Each energy is then a single point with a search for lower electronic states, magnetic ones included. The values in HSE06-D3(BJ), rev-vdW-DF2, RPBE and ωB97M-V are such single points on r²SCAN+rVV10's structures, and not those methods' own minima or saddles. RPBE has no dispersion term, so can put a state that dispersion binds, as it does a large adsorbed molecule, far too high.", "search": "Paths were searched with the potential PET-MAD (PET-MAD-S 1.6, learned from r²SCAN without spin), with D3(BJ) added. From 16 choices of reacting atoms it relaxed 224 poses with the bonds half made, tried to climb from 33 of them to saddles, and drove the bonds from 52 other starts, and found 8 paths, repeats included. The choices were of these sorts: Al goes to a bridging F of the same In atom; Al goes to a bridging F that isn't bonded to that In atom. 2 of the lowest paths were then tried in DFT. The record gives one that runs downhill from the gas if there is one, and otherwise the lowest, preferring those without side reactions. Each saddle has a negative curvature in DFT, and was followed down on both sides. A lower path, or another reaction altogether, may exist. Any barrier between the gas and the path's start wasn't searched for in DFT. Where a path's products lie above its saddle, it was ranked mostly by their energy in the potential. The potential also searched for deeper bound states, from about 30 starts in which the ligand had already passed.", "zero_point_terms": "They are harmonic, from the vibrations of 17 atoms at and around the reacting bonds, with all the others held. None is given for a value whose free molecule isn't wholly among those atoms.", "warnings": "The optimiser's points go through the program's interface for dynamics, which can warn of a trajectory's energy whenever the search jumps to an unrelated structure. A real change of electronic state at a given structure shows against its single point, and is then listed as a doubt."}, "known_errors": ["This sort missed our check against the temperatures at which chlorosilanes begin to exchange Cl for F on fluoride powders, which tests only an order. Over 14 cases, the path's highest point over the free reagent in r²SCAN+rVV10 put 16 of 22 like pairs (73%) in the measured order, where the mark was 75% and chance gives 50%. No other reagent or sort of surface was tested. Si(CH₃)₄, which doesn't react, lay above SiCl₄ on 5 of the 5 fluorides that have both values, where the mark was 5 of 6. No single step's measured barrier was found.", "A search with twice the effort and another seed led DFT to a highest saddle or a product over 0.1 eV lower in 8 of 28 repeated cases (by up to 1.19 eV), and to another sort of outcome in 3. On bare oxides alone, it found a lower one in 4 of 7. A finer k-mesh changed 14 cases' energies by 0.003 eV on average (0.4% of their mean size), and by at most 0.01.", "Molecules and crystals passed our check of the changes between like cases, against measured or tabulated enthalpies, which include the vibrations that these energies lack. r²SCAN+rVV10's mean errors, with their shares of the enthalpies' mean size, were 0.17 eV (5%) for 19 sublimations of halides, 0.10 eV (9%) for 13 gaseous dimers and adducts, 0.31 eV (33%) for 9 gas reactions that each exchange two to four F for Cl (half of it from InF₃ alone) and 0.33 eV (35%) for 4 reactions that form gaseous acetylacetonates. In the first two groups its values mostly lie above the enthalpies. On r²SCAN+rVV10's structures the four shares were 4, 8, 50 and 52% in HSE06-D3(BJ); 11, 10, 39 and 46% in rev-vdW-DF2; 43, 42, 41 and 53% in RPBE; 4, 5, 35 and 24% in ωB97M-V.", "Energies are electronic ones, extrapolated to no smearing, with no zero-point, thermal or entropy terms and no spin–orbit coupling. They hold for this slab and coverage, and the slab's size wasn't varied for this case."], "doubts": ["Some of these results are doubtful; see the notes after them."], "reacting_bonds": {"site_and_mechanism": "Al goes to a bridging F of the same In atom", "bonds_to_form": ["Cl98–In22", "Al97–F41"], "bonds_to_break": ["Al97–Cl98"], "bonds_free_to_break_or_stay": ["F41–In21", "F41–In22"]}, "outcome": "Two saddles were found on the path. This path's largest rise is from the path's end to the products apart. Off this path, a larger rise is the leaving molecule's desorption (with any later settling of the surface), after the exchange, from the most strongly bound state that a separate search found.", "values": [{"quantity": "barrier", "definition": "The energy of saddle 2 less that of the adsorbed complex. It's the path's largest rise from a minimum to a later saddle. The path itself starts 0.78 eV above the latter, and no barrier between those two was calculated.", "eV": {"r²SCAN+rVV10": 1.1, "HSE06-D3(BJ)": 1.34, "rev-vdW-DF2": 1.21, "RPBE": 1.89, "ωB97M-V": 1.16}, "agreement": "The slab's 4 methods with dispersion span 0.24 eV, or 22% of r²SCAN+rVV10's value.", "zero_point_term_to_add_eV": {"r²SCAN+rVV10": 0.0}}, {"quantity": "saddle's energy from the gas", "definition": "The energy of saddle 2 less that of the reactants apart. It's negative where the saddle lies below the gas's level.", "eV": {"r²SCAN+rVV10": -1.07, "HSE06-D3(BJ)": -0.82, "rev-vdW-DF2": -0.73, "RPBE": 0.71, "ωB97M-V": -0.95}, "agreement": "The slab's 4 methods with dispersion agree on the sign, and span 0.34 eV, or 32% of r²SCAN+rVV10's value. RPBE, without dispersion, has the opposite sign to r²SCAN+rVV10."}, {"quantity": "reverse barrier", "definition": "The energy of saddle 2 less that of the path's end. It's the largest such rise on the way back from the path's end. Each method takes its own largest such value, among the sound states that it calculated, so in RPBE it's from intermediate 3 to saddle 2.", "eV": {"r²SCAN+rVV10": 1.44, "HSE06-D3(BJ)": 1.67, "rev-vdW-DF2": 1.54, "RPBE": 2.07, "ωB97M-V": 1.5}, "agreement": "The slab's 4 methods with dispersion span 0.23 eV, or 16% of r²SCAN+rVV10's value.", "zero_point_term_to_add_eV": {"r²SCAN+rVV10": -0.01}}, {"quantity": "largest rise", "definition": "Each method's own largest rise from one state to a later one, between the reactants and the products, among the path's states that it calculated. In r²SCAN+rVV10 it's from the path's end to the products apart.", "eV": {"r²SCAN+rVV10": 2.31, "HSE06-D3(BJ)": 2.26, "rev-vdW-DF2": 1.99, "RPBE": 1.89, "ωB97M-V": 2.24}, "agreement": "The slab's 4 methods with dispersion span 0.32 eV, or 14% of r²SCAN+rVV10's value."}, {"quantity": "adsorption energy", "definition": "The energy of the adsorbed complex less that of the reactants apart. It's negative where the gas binds. That state is a chemically bound adduct, with Al97–F91 formed. Only places near the reacting sites were searched.", "eV": {"r²SCAN+rVV10": -2.17, "HSE06-D3(BJ)": -2.17, "rev-vdW-DF2": -1.94, "RPBE": -1.18, "ωB97M-V": -2.11}, "agreement": "The slab's 4 methods with dispersion agree on the sign, and span 0.23 eV, or 11% of r²SCAN+rVV10's value. RPBE, without dispersion, has the same sign as r²SCAN+rVV10."}, {"quantity": "reaction energy", "definition": "The energy of the products apart less that of the reactants apart. It's negative where the step releases energy. The surface after was relaxed from this path's end, and may not be in its lowest form.", "eV": {"r²SCAN+rVV10": -0.2, "HSE06-D3(BJ)": -0.23, "rev-vdW-DF2": -0.28, "RPBE": -0.04, "ωB97M-V": -0.22}, "agreement": "The slab's 4 methods with dispersion agree on the sign, and span 0.08 eV, or 40% of r²SCAN+rVV10's value. RPBE, without dispersion, has the same sign as r²SCAN+rVV10."}, {"quantity": "reaction energy before anything leaves", "definition": "The energy of the path's end less that of the reactants apart.", "eV": {"r²SCAN+rVV10": -2.51, "HSE06-D3(BJ)": -2.49, "rev-vdW-DF2": -2.26, "RPBE": -1.34, "ωB97M-V": -2.45}, "agreement": "The slab's 4 methods with dispersion agree on the sign, and span 0.25 eV, or 10% of r²SCAN+rVV10's value. RPBE, without dispersion, has the same sign as r²SCAN+rVV10."}, {"quantity": "desorption energy of what leaves", "definition": "The energy of the products apart less that of the path's end. It includes the surface's relaxation afterwards, and no barrier to it was searched for.", "eV": {"r²SCAN+rVV10": 2.31, "HSE06-D3(BJ)": 2.26, "rev-vdW-DF2": 1.99, "RPBE": 1.3, "ωB97M-V": 2.24}, "agreement": "The slab's 4 methods with dispersion agree on the sign, and span 0.32 eV, or 14% of r²SCAN+rVV10's value. RPBE, without dispersion, has the same sign as r²SCAN+rVV10."}, {"quantity": "energy of the deepest bound state that a separate search found", "definition": "From the reactants apart. The potential proposed it, and DFT relaxed it. The way into it wasn't calculated. In it the exchange is done, and the molecule that is to leave is still adsorbed. It has the bonds In21–F41 2.11, In21–Cl98 2.51, In22–Cl98 2.48, F41–Al97 1.79, F89–Al97 1.80, Al97–C99 1.94 and Al97–C103 1.95 Å.", "eV": {"r²SCAN+rVV10": -2.65, "HSE06-D3(BJ)": -2.59, "rev-vdW-DF2": -2.37, "RPBE": -1.37, "ωB97M-V": -2.6}, "agreement": "The slab's 4 methods with dispersion agree on the sign, and span 0.28 eV, or 11% of r²SCAN+rVV10's value. RPBE, without dispersion, has the same sign as r²SCAN+rVV10."}, {"quantity": "rise from that state", "definition": "The energy of the leaving gas and the surface after the step, less that state's. It is the leaving molecule's desorption (with any later settling of the surface), after the exchange, from the most strongly bound state that a separate search found. It matters only if the molecule reaches that state. The other values count from the path's own states.", "eV": {"r²SCAN+rVV10": 2.45, "HSE06-D3(BJ)": 2.36, "rev-vdW-DF2": 2.09, "RPBE": 1.33, "ωB97M-V": 2.38}, "agreement": "The slab's 4 methods with dispersion span 0.36 eV, or 15% of r²SCAN+rVV10's value."}], "rate_constants": {"about": "log₁₀ of rates in s⁻¹ over one saddle at one site, by harmonic transition-state theory. Each takes its method's energies, and r²SCAN+rVV10's quantum vibrations of the atoms that the zero-point terms cover, with those under 50 cm⁻¹ raised to that. The spread is that of the methods with dispersion. It isn't the whole error, since tunnelling, other paths, anharmonic motion and the other atoms' entropy are left out. None is given where a barrier is too low for the theory, or from a molecule that the method binds by under 3kT. They haven't been checked against measurements, and aren't rates of growth or etching.", "tables": [{"of": "From the adsorbed complex over saddle 2. The molecule can desorb instead, so this doesn't rank gases by how readily they react. The products lie above this saddle, so the whole step can be far slower.", "rates": [{"celsius": 150, "log10_per_second": {"r²SCAN+rVV10": -0.7, "HSE06-D3(BJ)": -3.7, "rev-vdW-DF2": -2.1, "RPBE": -10.1, "ωB97M-V": -1.5}, "spread_in_decades": 3.0}, {"celsius": 250, "log10_per_second": {"r²SCAN+rVV10": 1.8, "HSE06-D3(BJ)": -0.6, "rev-vdW-DF2": 0.7, "RPBE": -5.8, "ωB97M-V": 1.1}, "spread_in_decades": 2.4}, {"celsius": 350, "log10_per_second": {"r²SCAN+rVV10": 3.5, "HSE06-D3(BJ)": 1.5, "rev-vdW-DF2": 2.6, "RPBE": -2.9, "ωB97M-V": 2.9}, "spread_in_decades": 2.0}]}, {"of": "Backwards from the path's end over saddle 2. The molecule can desorb instead, so this doesn't rank gases by how readily they react.", "rates": [{"celsius": 150, "log10_per_second": {"r²SCAN+rVV10": -4.6, "HSE06-D3(BJ)": -7.2, "rev-vdW-DF2": -5.7, "RPBE": -11.8, "ωB97M-V": -5.3}, "spread_in_decades": 2.6}, {"celsius": 250, "log10_per_second": {"r²SCAN+rVV10": -1.3, "HSE06-D3(BJ)": -3.5, "rev-vdW-DF2": -2.2, "RPBE": -7.1, "ωB97M-V": -1.9}, "spread_in_decades": 2.2}, {"celsius": 350, "log10_per_second": {"r²SCAN+rVV10": 0.9, "HSE06-D3(BJ)": -0.9, "rev-vdW-DF2": 0.1, "RPBE": -4.0, "ωB97M-V": 0.5}, "spread_in_decades": 1.8}]}]}, "notes": ["Where two minima follow each other on the path, the saddle between them wasn't located. They can differ in conformation or in bonding.", "The potential also found a route to the products apart with no saddle, whose top it puts at -0.3 eV, so the gas may be able to leave without crossing this one.", "The bond Al97–F41 is already made at the path's start, so the reagent is chemically bound there, and any barrier to that bond's forming is unknown."], "states": {"about": "All of these are r²SCAN+rVV10's, unless a key names another method. An atom's number is its place in the cell, and a bonded neighbour is any atom within about 1.3 times the sum of the covalent radii, which at a saddle can be a mere contact. Energies count from the surface before the step, with any arriving gas far away. An imaginary wavenumber is from DFT's curvature along a direction that the optimiser's model gave, so its size is a lower limit. A slab's gap and edges are those of the whole thin slab at its k-points, surface states and underside included, so they aren't the material's own. Where a molecule has no bound empty level, its LUMO is a state of its box. The dipole is the whole cell's, and is positive where its positive end is on top.", "in_order": [{"state": "the surface before the step", "is": "a minimum", "lengths_Å": {"F41–In21": 2.08, "F41–In22": 2.07}, "bonded_neighbours_Å": {"In21": "F41 2.08, F35 2.08, F71 2.09, F76 2.09, F44 2.09, F89 2.13", "In22": "F41 2.07, F42 2.08, F86 2.08, F88 2.10, F74 2.10, Cl96 2.55", "F41": "In22 2.07, In21 2.08"}, "bader_charges_e": {"In21": 2.23, "In22": 2.16, "F41": -0.74}, "gap_eV": {"r²SCAN+rVV10": 3.77, "HSE06-D3(BJ)": 4.82}, "band_edges_from_the_vacuum_eV": {"r²SCAN+rVV10": {"highest_filled": -8.61, "lowest_empty": -4.83}, "HSE06-D3(BJ)": {"highest_filled": -9.32, "lowest_empty": -4.5}}, "dipole_e_Å": 0.0}, {"state": "the arriving gas", "is": "a molecule of AlC₂H₆Cl", "lengths_Å": {"Al97–Cl98": 2.11}, "bonded_neighbours_Å": {"Al97": "C103 1.94, C99 1.94, Cl98 2.11", "Cl98": "Al97 2.11"}, "bader_charges_e": {"Al97": 2.36, "Cl98": -0.85}, "homo_lumo_gap_eV": {"r²SCAN+rVV10": 5.82, "HSE06-D3(BJ)": 6.49}}, {"state": "the adsorbed complex", "is": "a minimum off the path, the lowest that was found with the gas whole, which may lie at another site", "energy_eV": -2.17, "lengths_Å": {"Al97–Cl98": 2.33, "Al97–F91": 1.77, "Cl98–In23": 2.48}, "bonded_neighbours_Å": {"In23": "F87 2.04, F83 2.07, F85 2.07, F88 2.12, F68 2.12, Cl98 2.48", "F91": "Al97 1.77, In9 2.10", "Al97": "F91 1.77, C103 1.94, C99 1.95, Cl98 2.33", "Cl98": "Al97 2.33, In23 2.48"}, "bader_charges_e": {"In23": 2.16, "F91": -0.86, "Al97": 2.44, "Cl98": -0.71, "sum over the atoms from the gas": 0.21}, "gap_eV": {"r²SCAN+rVV10": 1.82, "HSE06-D3(BJ)": 2.76}, "dipole_e_Å": -0.09, "other_bonds_since_the_reactants": "In23–Cl98 and F91–Al97 formed, and In23–F91 parted"}, {"state": "the path's start", "is": "a minimum", "energy_eV": -1.39, "lengths_Å": {"Cl98–In22": 2.44, "Al97–F41": 1.8, "Al97–Cl98": 2.46, "F41–In21": 2.13, "F41–In22": 2.96}, "other_bonds_since_the_reactants": "In23–C103, F91–Al97 and Al97–H106 formed, and In23–F91 parted"}, {"state": "saddle 1", "is": "a saddle", "energy_eV": -1.38, "lengths_Å": {"Cl98–In22": 2.42, "Al97–F41": 1.8, "Al97–Cl98": 2.49, "F41–In21": 2.14, "F41–In22": 2.81}, "angles_deg": {"Al97–Cl98–In22": 100, "F41–In22–Cl98": 64, "Cl98–Al97–F41": 79, "In21–F41–Al97": 133, "In22–F41–Al97": 107}, "imaginary_wavenumber_per_cm": 38, "bonded_neighbours_Å": {"In21": "F35 2.06, F76 2.06, F71 2.09, F89 2.11, F44 2.11, F41 2.14", "In22": "F86 2.04, F74 2.09, F88 2.09, F42 2.11, Cl98 2.42", "F41": "Al97 1.80, In21 2.14", "Al97": "F41 1.80, F91 1.81, C99 1.94, C103 2.14, H106 2.01, Cl98 2.49", "Cl98": "In22 2.42, Al97 2.49"}, "bader_charges_e": {"In21": 2.22, "In22": 2.09, "F41": -0.86, "Al97": 2.5, "Cl98": -0.64}, "gap_eV": {"r²SCAN+rVV10": 2.56, "HSE06-D3(BJ)": 3.52}, "dipole_e_Å": 0.02, "other_bonds_since_the_reactants": "In23–C103, F91–Al97 and Al97–H106 formed, and In22–Cl96 and In23–F91 parted"}, {"state": "intermediate 1", "is": "a minimum", "energy_eV": -1.41, "lengths_Å": {"Cl98–In22": 2.39, "Al97–F41": 1.83, "Al97–Cl98": 2.59, "F41–In21": 2.18, "F41–In22": 2.57}, "other_bonds_since_the_reactants": "In23–C103, F91–Al97 and Al97–H106 formed, and In22–Cl96 and In23–F91 parted"}, {"state": "intermediate 2", "is": "a minimum", "energy_eV": -1.31, "lengths_Å": {"Cl98–In22": 2.44, "Al97–F41": 1.79, "Al97–Cl98": 2.52, "F41–In21": 2.13, "F41–In22": 3.09}, "other_bonds_since_the_reactants": "In23–C103 and F91–Al97 formed, and In23–F91 parted"}, {"state": "saddle 2", "is": "a saddle", "energy_eV": -1.07, "lengths_Å": {"Cl98–In22": 2.43, "Al97–F41": 1.77, "Al97–Cl98": 2.91, "F41–In21": 2.25, "F41–In22": 3.35}, "angles_deg": {"Al97–Cl98–In22": 104, "F41–In22–Cl98": 52, "Cl98–Al97–F41": 64, "In21–F41–Al97": 128, "In22–F41–Al97": 107}, "imaginary_wavenumber_per_cm": 65, "bonded_neighbours_Å": {"In21": "F35 2.08, F76 2.10, F71 2.10, F89 2.12, F44 2.15, F41 2.25", "In22": "F86 2.07, F74 2.09, F42 2.10, F88 2.11, Cl98 2.43, Cl96 2.61", "F41": "Al97 1.77, In21 2.25", "Al97": "F41 1.77, F91 1.77, C99 1.93, C103 2.03", "Cl98": "In22 2.43"}, "bader_charges_e": {"In21": 2.19, "In22": 2.06, "F41": -0.87, "Al97": 2.49, "Cl98": -0.61}, "gap_eV": {"r²SCAN+rVV10": 2.95, "HSE06-D3(BJ)": 3.93}, "dipole_e_Å": 0.19, "other_bonds_since_the_reactants": "In23–C103 and F91–Al97 formed, and In23–F91 parted"}, {"state": "intermediate 3", "is": "a minimum", "energy_eV": -2.49, "lengths_Å": {"Cl98–In22": 2.47, "Al97–F41": 1.79, "Al97–Cl98": 3.99, "F41–In21": 4.98, "F41–In22": 4.27}, "bonded_neighbours_Å": {"In21": "F76 2.07, F35 2.08, F71 2.10, F44 2.14, F89 2.17, Cl98 2.46", "In22": "F86 2.07, F42 2.08, F74 2.10, F88 2.11, Cl98 2.47, Cl96 2.54", "F41": "Al97 1.79, In23 2.09", "Al97": "F91 1.79, F41 1.79, C103 1.95, C99 1.95", "Cl98": "In21 2.46, In22 2.47"}, "bader_charges_e": {"In21": 2.14, "In22": 2.07, "F41": -0.85, "Al97": 2.48, "Cl98": -0.54}, "gap_eV": {"r²SCAN+rVV10": 1.46, "HSE06-D3(BJ)": 2.41}, "dipole_e_Å": -0.23, "other_bonds_since_the_reactants": "In21–Cl98, In23–F41 and F91–Al97 formed, and In23–F91 parted"}, {"state": "the path's end", "is": "a minimum", "energy_eV": -2.51, "lengths_Å": {"Cl98–In22": 2.47, "Al97–F41": 1.79, "Al97–Cl98": 4.15, "F41–In21": 5.0, "F41–In22": 4.3}, "bonded_neighbours_Å": {"In21": "F76 2.07, F35 2.08, F71 2.09, F44 2.14, F89 2.16, Cl98 2.47", "In22": "F86 2.07, F42 2.08, F74 2.10, F88 2.11, Cl98 2.47, Cl96 2.55", "F41": "Al97 1.79, In23 2.09", "Al97": "F91 1.79, F41 1.79, C99 1.94, C103 1.95", "Cl98": "In21 2.47, In22 2.47"}, "bader_charges_e": {"In21": 2.14, "In22": 2.07, "F41": -0.85, "Al97": 2.47, "Cl98": -0.54}, "gap_eV": {"r²SCAN+rVV10": 1.47, "HSE06-D3(BJ)": 2.41}, "dipole_e_Å": -0.23, "other_bonds_since_the_reactants": "In21–Cl98, In23–F41 and F91–Al97 formed, and In23–F91 parted"}, {"state": "the surface after the step", "is": "a minimum", "lengths_Å": {"Cl98–In22": 2.46}, "bonded_neighbours_Å": {"In21": "F76 2.07, F35 2.08, F71 2.09, F44 2.11, F89 2.16, Cl98 2.50", "In22": "F86 2.07, F42 2.08, F74 2.10, F88 2.12, Cl98 2.46, Cl96 2.56", "Cl98": "In22 2.46, In21 2.50"}, "bader_charges_e": {"In21": 2.15, "In22": 2.08, "Cl98": -0.55}, "gap_eV": {"r²SCAN+rVV10": 3.77, "HSE06-D3(BJ)": 4.82}, "band_edges_from_the_vacuum_eV": {"r²SCAN+rVV10": {"highest_filled": -8.6, "lowest_empty": -4.82}, "HSE06-D3(BJ)": {"highest_filled": -9.31, "lowest_empty": -4.49}}, "dipole_e_Å": -0.01, "other_bonds_since_the_reactants": "In21–Cl98 formed"}, {"state": "the leaving gas", "is": "a molecule of AlC₂H₆F", "lengths_Å": {"Al97–F41": 1.66}, "bonded_neighbours_Å": {"F41": "Al97 1.66", "Al97": "F41 1.66, C103 1.94, C99 1.94"}, "bader_charges_e": {"F41": -0.89, "Al97": 2.41}, "homo_lumo_gap_eV": {"r²SCAN+rVV10": 6.16, "HSE06-D3(BJ)": 6.69}}]}, "structures": {"about": "Positions in Å of the reacting groups and the atoms that hold them, with the vacuum along +z. The minima and saddles are r²SCAN+rVV10's. The slab is periodic in its plane, so two bonded atoms may be printed a cell apart.", "the path's start": "In21 10.46 2.56 14.72; In22 13.55 -0.24 15.17; In23 10.23 -2.62 15.03; F35 9.98 1.71 12.92; F41 10.74 0.62 15.55; F42 12.84 0.55 13.32; F44 8.53 1.84 15.24; F71 12.04 3.41 13.64; F74 14.65 1.51 15.51; F76 9.27 4.23 14.52; F86 14.92 -1.13 13.93; F88 12.13 -1.70 14.70; F89 11.84 3.42 16.07; F91 8.52 -0.49 16.60; Cl96 15.51 -1.39 16.86; Al97 10.23 -0.15 17.10; Cl98 12.66 0.03 17.43; C99 9.91 1.04 18.60; H100 8.84 1.17 18.81; H101 10.39 0.69 19.52; H102 10.34 2.02 18.41; C103 10.48 -2.27 17.31; H104 9.74 -3.08 17.38; H105 11.48 -2.67 17.41; H106 10.27 -1.78 18.28", "saddle 1": "In21 10.48 2.56 14.72; In22 13.49 -0.20 15.13; In23 10.23 -2.63 15.02; F35 9.99 1.71 12.92; F41 10.83 0.62 15.56; F42 12.83 0.59 13.29; F44 8.58 1.82 15.26; F71 12.05 3.41 13.63; F74 14.65 1.49 15.51; F76 9.28 4.22 14.54; F86 14.94 -1.11 14.02; F88 12.11 -1.70 14.64; F89 11.88 3.38 16.06; F91 8.57 -0.48 16.60; Cl96 15.73 -1.48 16.98; Al97 10.29 -0.17 17.09; Cl98 12.75 -0.12 17.43; C99 10.02 1.04 18.58; H100 8.96 1.20 18.80; H101 10.50 0.69 19.50; H102 10.47 2.01 18.36; C103 10.49 -2.29 17.30; H104 9.73 -3.09 17.36; H105 11.48 -2.72 17.41; H106 10.28 -1.80 18.27", "saddle 2": "In21 10.49 2.50 14.94; In22 13.50 -0.08 15.08; In23 10.20 -2.61 14.98; F35 10.00 1.75 13.06; F41 10.21 0.34 15.52; F42 12.78 0.59 13.22; F44 8.46 1.97 15.38; F71 12.19 3.24 13.94; F74 14.76 1.56 15.42; F76 9.35 4.20 14.47; F86 14.82 -1.08 13.85; F88 12.06 -1.58 14.80; F89 11.54 3.83 16.23; F91 8.14 -0.61 16.68; Cl96 15.06 -1.25 16.82; Al97 9.82 -0.30 17.12; Cl98 12.37 1.08 16.90; C99 9.75 0.73 18.74; H100 8.86 0.47 19.32; H101 10.62 0.58 19.39; H102 9.69 1.80 18.53; C103 10.54 -2.19 17.33; H104 10.77 -3.24 17.10; H105 11.51 -1.83 17.71; H106 9.83 -2.31 18.16", "the path's end": "In21 10.60 2.54 14.92; In22 13.47 -0.11 14.98; In23 10.29 -2.65 14.91; F35 10.04 1.80 13.05; F41 10.15 -2.03 16.91; F42 12.80 0.63 13.15; F44 8.78 1.59 15.51; F71 12.14 3.42 13.80; F74 14.56 1.60 15.50; F76 9.23 4.07 14.67; F86 14.90 -1.02 13.80; F88 12.14 -1.71 14.63; F89 11.80 3.80 16.21; F91 7.77 -0.87 16.84; Cl96 14.91 -1.22 16.76; Al97 8.78 -1.75 18.03; Cl98 11.60 0.77 16.32; C99 9.36 -0.45 19.35; H100 8.54 -0.15 20.01; H101 10.16 -0.84 19.99; H102 9.74 0.47 18.89; C103 7.92 -3.46 18.42; H104 7.02 -3.61 17.82; H105 8.60 -4.29 18.21; H106 7.63 -3.56 19.47", "the deeper bound state": "In21 -1.13 2.63 14.98; In22 2.07 -0.03 14.95; F35 -1.40 1.84 13.09; F41 -0.99 3.70 16.80; F42 1.46 0.68 13.09; F44 -2.83 1.58 15.55; F71 0.65 3.44 14.30; F74 3.20 1.64 15.53; F76 -2.49 4.10 14.47; F86 3.51 -1.05 13.87; F88 0.62 -1.53 14.59; F89 1.58 4.40 16.84; Cl96 3.41 -1.21 16.77; Al97 0.19 4.37 17.97; Cl98 0.19 0.92 16.26; C99 0.58 3.04 19.33; H100 1.18 3.46 20.14; H101 -0.34 2.65 19.79; H102 1.13 2.18 18.94; C103 -0.36 6.21 18.37; H104 -1.38 6.40 18.01; H105 -0.36 6.42 19.44; H106 0.30 6.95 17.90"}, "notes_on_the_results": {"doubts": ["The path's start lies 0.78 eV above the adsorbed complex. No path up to it was converged, so a higher saddle may lie there.", "By intermediate 1, In22–Cl96 parted too. The equation doesn't show that, and the energies include it.", "One of the potential's lowest adsorbed complexes reacted as DFT relaxed it, by this step or another, so there may be a way with no barrier.", "In the adsorbed complex, from which the barrier counts, the gas is bonded to In23 and F91 and not to the reacting site. In r²SCAN+rVV10 0.78 eV of that value is its move from there to the path's start."]}, "run_times": ["search for low forms with the learned potential PET-MAD and D3(BJ), 2 runs (96 atoms): 831 to 873 s each on 16 vCPUs (AMD EPYC, Intel Xeon).", "r²SCAN+rVV10 relaxation, with the learned potential PET-MAD choosing the steps, 16 runs (96 to 106 atoms): 25 to 230 s each on 16 vCPUs (AMD EPYC, Intel Xeon 6975P-C, Intel Xeon Platinum 8488C).", "r²SCAN+rVV10 single point, with a search for lower electronic states, 23 runs (96 to 106 atoms): 36 to 141 s each on 16 vCPUs (AMD EPYC, Intel Xeon, Intel Xeon 6975P-C, Intel Xeon Platinum 8488C).", "search for a molecule's low forms with the learned potential OrbMol-v2, 2 runs (10 atoms): 18 to 21 s each on 8 vCPUs (AMD EPYC).", "search for the step's paths with the learned potential PET-MAD and D3(BJ) (106 atoms): 5,052 s on 16 vCPUs (Intel Xeon).", "r²SCAN+rVV10 relaxation of a molecule in the DFT code, with the learned potential PET-MAD choosing the steps, 3 runs (10 atoms): 19 to 24 s each on 8 vCPUs (AMD EPYC, AMD EPYC 9755).", "r²SCAN+rVV10 single point of a molecule in the DFT code, with a search for lower electronic states, 5 runs (10 atoms): 26 to 54 s each on 8 vCPUs (AMD EPYC, AMD EPYC 9755).", "r²SCAN+rVV10 search for saddles and their ends in the DFT code, with the learned potential PET-MAD choosing the steps (106 atoms): 2,120 s on 16 vCPUs (AMD EPYC).", "rev-vdW-DF2 single point of a molecule in the DFT code, with a search for lower electronic states, 4 runs (10 atoms): 18 to 37 s each on 8 vCPUs (AMD EPYC, Intel Xeon).", "RPBE single point of a molecule in the DFT code, with a search for lower electronic states, 4 runs (10 atoms): 9 to 16 s each on 8 vCPUs (AMD EPYC).", "HSE06-D3(BJ) single point of a molecule in the DFT code, with a search for lower electronic states, 4 runs (10 atoms): 29 to 38 s each on 8 vCPUs (AMD EPYC, Intel Xeon).", "ωB97M-V single point of a molecule in the DFT code, with a search for lower electronic states, 2 runs (10 atoms): 50 to 106 s each on 8 vCPUs (AMD EPYC, AMD EPYC 9755).", "rev-vdW-DF2 single point, with a search for lower electronic states, 5 runs (96 to 106 atoms): 29 to 80 s each on 16 vCPUs (AMD EPYC, Intel Xeon, Intel Xeon Platinum 8488C).", "RPBE single point, with a search for lower electronic states, 5 runs (96 to 106 atoms): 19 to 130 s each on 16 vCPUs (AMD EPYC, Intel Xeon).", "HSE06-D3(BJ) single point, with a search for lower electronic states, 2 runs (96 to 106 atoms): 19 to 20 s each on one H100.", "ωB97M-V single point, with a search for lower electronic states, 3 runs (96 to 106 atoms): 22 to 26 s each on one H100.", "rev-vdW-DF2 single points on 6 structures in the DFT code, with a search for lower electronic states (106 atoms): 404 s on 16 vCPUs (Intel Xeon 6975P-C).", "RPBE single points on 6 structures in the DFT code, with a search for lower electronic states (106 atoms): 209 s on 16 vCPUs (AMD EPYC).", "HSE06-D3(BJ) single points on 6 structures in the DFT code, with a search for lower electronic states (106 atoms): 99 s on one H100.", "ωB97M-V single points on 6 structures in the DFT code, with a search for lower electronic states (106 atoms): 211 s on one H100.", "r²SCAN+rVV10 force constants by finite differences in the DFT code, 7 runs (96 to 106 atoms): 655 to 1,505 s each on 16 vCPUs (AMD EPYC, AMD EPYC 9755, Intel Xeon, Intel Xeon 6975P-C).", "r²SCAN+rVV10 force constants by finite differences in the DFT code, 2 runs (10 atoms): 108 to 133 s each on 8 vCPUs (AMD EPYC, Intel Xeon).", "search for bound states with the learned potential PET-MAD and D3(BJ) (106 atoms): 187 s on 16 vCPUs (Intel Xeon).", "HSE06-D3(BJ) single point, with a search for lower electronic states, 3 runs (96 atoms): 14 to 15 s each on one H200.", "ωB97M-V single point, with a search for lower electronic states, 2 runs (96 atoms): 20 to 23 s each on one H200.", "r²SCAN+rVV10 relaxation of a molecule in the DFT code, with the learned potential OrbMol-v2 choosing the steps, 2 runs (10 atoms): 19 to 28 s each on 16 vCPUs (AMD EPYC).", "a run of the DFT code that needed more memory, 2 runs (10 atoms): 33 to 49 s each on 8 vCPUs (AMD EPYC).", "ωB97M-V single point of a molecule in the DFT code, with a search for lower electronic states, 2 runs (10 atoms): 17 to 19 s each on one H200."]}